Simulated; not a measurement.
{"material": "ZrO2 with Sn on 6.25% of the cation sites and uncompensated vacancies on 3.12% of the O sites, stress-free", "wanted": "its permittivity, stiffness and piezoelectric constants", "series": ["ZrO2 with 2 Sn on cation sites and n uncompensated anion vacancies, in a cell of 32 formula units, stress-free: the number n changes", "Fluorite oxides with 2 Sn on cation sites and 2 uncompensated anion vacancies, in a cell of 32 formula units, stress-free: the host changes", "ZrO2 with 2 X on cation sites and 2 uncompensated anion vacancies, in a cell of 32 formula units, stress-free: the element X changes", "ZrO2 with n Sn on cation sites and 2 uncompensated anion vacancies, in a cell of 32 formula units, stress-free: the number n changes"], "method": "Plane-wave PAW DFT in our DFT code, at 0 K, in a neutral periodic cell of 32 formula units, Zr30Sn2O62, with a smooth cutoff centred at 570 eV (510 in HSE06). Structures were searched with the learned potential PET-MAD, and relaxed on the forces of r²SCAN+rVV10. The cations are in one fixed quasi-random arrangement. Vacancies and guest anions are on the lowest sites that a search of each stress-free phase found. The search for the tetragonal phase leans against forms in which Hf and Zr lose their eighth bond, so such a form can lie lower. The cell's edges are relaxed and its angles held, but for the monoclinic one. Values in r²SCAN, PBEsol, LDA and HSE06 are each relaxed again in that functional, on its own lattice. Gaps are between the last filled and the first empty level on four k-points that include Γ, after a search for lower electronic states. Optical permittivities and Born charges are by perturbation theory, on k-points that our DFT code refines. The ions' harmonic response, the stiffness and the Berry phases are by finite differences on the k-point (¼, ¼, ¼), and in HSE06 on those four points.", "definitions": "Permittivities are relative and at fixed strain, stiffnesses are at fixed field, and piezoelectric constants are the proper ones. All are those of one domain, with no part from moving walls, hopping defects or a change of phase. Axes 1, 2 and 3 are x, y and z, which lie along or near each cell's a, b and c. In the polar phase a is the long axis, and c points along the polarisation as counted from the fluorite structure. The tetragonal phase has a cell like the fluorite's, and its fourfold axis is that of its largest shift, which is usually a. d33f is along c, with the plane across it clamped. A mean is a third of the trace. The effective polar frequency is that at which one vibration with all the Born charges' strength would give the ions' part of the permittivity. The shifts are means along axis 3, for a field or a strain along it, and linearity is tested only there. Coordinations are Hoppe's effective ones.", "known_errors": ["Mean errors of r²SCAN+rVV10 against measurements at room temperature, with marks that were set beforehand: monoclinic and polar fluorites' static permittivity, 17% on 4 values (mark 25%); bulk yttria-stabilised zirconia's static permittivity, 21% on 4 values (mark 20%) and 44% on 1 change with doping, which misses; doped tetragonal and cubic films' static permittivity, 41% on 6 values (mark 25%), which misses; yttria-stabilised zirconia's optical permittivity, 9% on 1 value (mark 10%).", "For HfO2 and its alloys alone, the sizes were off by these amounts: static permittivity −31 to +145% (8 values).", "For ZrO2 and its alloys alone, the sizes were off by these amounts: static permittivity −11 to +27% (6 values); optical permittivity +9% (1 value).", "Laboratories differ by up to about half on these permittivities. Stiffnesses, piezoelectric constants, strained films and uncompensated vacancies weren't checked against measurements.", "Against denser k-meshes, in one or two doped cells, the semilocal permittivities, stiffnesses and e33 moved by 0.2% at most, and the shears' e by under 2%, but the one k-point splits tetragonal HfO2's two equal principal values by up to 6%.", "In 16 polar cells VASP, along our DFT code's patterns of shifts, differed on average by 2.9% in the ions' part of ε33, 3.7% in e33 and 0.6% in C33.", "In 3 doped hafnias, the standard deviation between two or three quasi-random arrangements was 0 to 2% in the monoclinic phase's mean static permittivity, 1 to 5% in the polar one's, 18 to 39% in the tetragonal one's and 7 to 43% in e33.", "In 5 doped zirconias, the standard deviation between two or three quasi-random arrangements was 0 to 1% in the monoclinic phase's mean static permittivity, 1 to 10% in the polar one's, 2 to 7% in the tetragonal one's and 3 to 32% in e33."], "phases": {"polar orthorhombic (Pca2₁)": {"mean_static_permittivity": {"r²SCAN+rVV10": 26.0, "r²SCAN": 26.8, "PBEsol": 27.4, "LDA": 25.7, "HSE06": 25.8}, "static_permittivity_11_22_33": {"r²SCAN+rVV10": [22.2, 27.4, 28.5], "r²SCAN": [22.7, 28.3, 29.3], "PBEsol": [23.7, 29.2, 29.3], "LDA": [22.3, 27.3, 27.5], "HSE06": [22.2, 27.2, 28.1]}, "mean_optical_permittivity": {"r²SCAN+rVV10": 5.23, "r²SCAN": 5.2, "PBEsol": 5.72, "LDA": 5.71, "HSE06": 4.84}, "e33_C_per_m2": {"r²SCAN+rVV10": -1.38, "r²SCAN": -1.15, "PBEsol": -1.29, "LDA": -1.56, "HSE06": -1.07}, "e31_C_per_m2": {"r²SCAN+rVV10": -1.82, "r²SCAN": -2.0, "PBEsol": -1.64, "LDA": -1.33, "HSE06": -2.03}, "e32_C_per_m2": {"r²SCAN+rVV10": -2.12, "r²SCAN": -2.02, "PBEsol": -1.96, "LDA": -1.96, "HSE06": -1.88}, "e15_C_per_m2": {"r²SCAN+rVV10": -0.34, "r²SCAN": -0.4, "PBEsol": -0.32, "LDA": -0.24, "HSE06": -0.43}, "e24_C_per_m2": {"r²SCAN+rVV10": 0.68, "r²SCAN": 0.69, "PBEsol": 0.73, "LDA": 0.74, "HSE06": 0.6}, "d33_pm_per_V": {"r²SCAN+rVV10": -1.5, "r²SCAN": -0.7, "PBEsol": -1.5, "LDA": -2.7, "HSE06": -0.6}, "d31_pm_per_V": {"r²SCAN+rVV10": -3.4, "r²SCAN": -4.7, "PBEsol": -3.0, "LDA": -1.2, "HSE06": -5.2}, "d32_pm_per_V": {"r²SCAN+rVV10": -4.5, "r²SCAN": -4.1, "PBEsol": -4.4, "LDA": -4.3, "HSE06": -3.5}, "d15_pm_per_V": {"r²SCAN+rVV10": -4.3, "r²SCAN": -5.5, "PBEsol": -4.3, "LDA": -2.8, "HSE06": -6.0}, "d24_pm_per_V": {"r²SCAN+rVV10": 8.7, "r²SCAN": 9.0, "PBEsol": 10.0, "LDA": 9.4, "HSE06": 7.6}, "d33f_pm_per_V": {"r²SCAN+rVV10": -3.96, "r²SCAN": -3.27, "PBEsol": -3.87, "LDA": -4.56, "HSE06": -2.95}, "C11_C22_C33_GPa": {"r²SCAN+rVV10": [332, 339, 344], "r²SCAN": [313, 341, 346], "PBEsol": [323, 327, 329], "LDA": [358, 341, 339], "HSE06": [310, 356, 357]}, "C23_C13_C12_GPa": {"r²SCAN+rVV10": [114, 94, 118], "r²SCAN": [115, 88, 110], "PBEsol": [111, 95, 119], "LDA": [117, 109, 136], "HSE06": [117, 85, 109]}, "C44_C55_C66_GPa": {"r²SCAN+rVV10": [79, 80, 105], "r²SCAN": [77, 73, 100], "PBEsol": [74, 75, 99], "LDA": [78, 84, 108], "HSE06": [80, 72, 100]}, "Hill_bulk_and_shear_moduli_GPa": {"r²SCAN+rVV10": [185, 97], "r²SCAN": [180, 94], "PBEsol": [181, 92], "LDA": [195, 98], "HSE06": [182, 96]}, "gap_eV": {"r²SCAN+rVV10": 2.74, "r²SCAN": 2.76, "PBEsol": 2.36, "LDA": 2.34, "HSE06": 3.42}, "lattice_constants_A": {"r²SCAN+rVV10": [5.292, 5.046, 5.1], "r²SCAN": [5.309, 5.059, 5.115], "PBEsol": [5.277, 5.037, 5.091], "LDA": [5.232, 5.001, 5.049], "HSE06": [5.293, 5.046, 5.101]}, "what_explains_them_in_r²SCAN+rVV10": {"volume_per_cation_site_A3": 34.04, "density_g_per_cm3": 6.045, "by_element": {"Sn": {"coordination": 4.9, "bond_A": 2.269, "bader_charge_e": 1.45, "mean_born_charge_e": 3.42, "shift_against_O_pm_per_MV_per_cm": 0.64, "shift_against_O_pm_per_percent_of_strain": -2.54}, "Zr": {"coordination": 6.5, "bond_A": 2.139, "bader_charge_e": 2.68, "mean_born_charge_e": 5.39, "shift_against_O_pm_per_MV_per_cm": 0.99, "shift_against_O_pm_per_percent_of_strain": -1.05}, "O": {"coordination": 3.3, "bond_A": 2.142, "bader_charge_e": -1.34, "mean_born_charge_e": -2.72}}, "largest_shear_stress_that_the_held_shape_leaves_GPa": 0.6, "anions'_mean_polar_shift_A": 0.274, "vacancies'_and_guest_anions'_sites": [{"what": "anion vacancy", "bonded_sites": ["Sn", "Zr", "Zr"], "nearest_dopant_A": 2.0, "nearest_vacancy_A": 7.0}, {"what": "anion vacancy", "bonded_sites": ["Sn", "Zr", "Zr"], "nearest_dopant_A": 2.0, "nearest_vacancy_A": 7.0}], "effective_polar_frequency_per_cm": 298, "ions'_part_of_the_permittivity_33": {"linear": 23.3, "between fields of ±1 MV/cm": 23.3}, "with_the_ions_clamped": {"e33_C_per_m2": 0.68, "C33_GPa": 403}, "ions'_part_of_e33_C_per_m2": {"linear": -2.06, "between strains of ±0.5%": -2.07}}}, "tetragonal (P4₂/nmc)": {"mean_static_permittivity": {"r²SCAN+rVV10": 42.4, "r²SCAN": 45.0, "PBEsol": 43.7, "LDA": 39.7, "HSE06": 41.8}, "static_permittivity's_principal_values": {"r²SCAN+rVV10": [19.7, 51.6, 55.8], "r²SCAN": [19.6, 56.5, 58.9], "PBEsol": [21.1, 53.4, 56.6], "LDA": [21.5, 45.3, 52.3], "HSE06": [19.6, 52.2, 53.6]}, "mean_optical_permittivity": {"r²SCAN+rVV10": 5.26, "r²SCAN": 5.23, "PBEsol": 5.76, "LDA": 5.77, "HSE06": 4.88}, "Hill_bulk_and_shear_moduli_GPa": {"r²SCAN+rVV10": [182, 60]}, "gap_eV": {"r²SCAN+rVV10": 3.05, "r²SCAN": 3.04, "PBEsol": 2.66, "LDA": 2.63, "HSE06": 3.75}, "lattice_constants_A": {"r²SCAN+rVV10": [5.209, 5.088, 5.089], "r²SCAN": [5.233, 5.1, 5.101], "PBEsol": [5.187, 5.079, 5.081], "LDA": [5.122, 5.04, 5.043], "HSE06": [5.211, 5.084, 5.086]}, "share_of_Hf_and_Zr_with_eight_bonds_of_those_that_vacancies_allow": {"r²SCAN+rVV10": 0.89, "r²SCAN": 0.89, "PBEsol": 0.89, "LDA": 1.0, "HSE06": 0.89}, "what_explains_them_in_r²SCAN+rVV10": {"volume_per_cation_site_A3": 33.72, "density_g_per_cm3": 6.103, "by_element": {"Sn": {"coordination": 4.2, "bond_A": 2.192, "bader_charge_e": 1.45, "mean_born_charge_e": 3.22, "shift_against_O_pm_per_MV_per_cm": 1.11}, "Zr": {"coordination": 6.5, "bond_A": 2.145, "bader_charge_e": 2.69, "mean_born_charge_e": 5.46, "shift_against_O_pm_per_MV_per_cm": 2.1}, "O": {"coordination": 3.3, "bond_A": 2.148, "bader_charge_e": -1.35, "mean_born_charge_e": -2.74}}, "largest_shear_stress_that_the_held_shape_leaves_GPa": 0.7, "anions'_mean_tetragonal_shift_along_a_b_c_A": [0.28, 0.0, 0.05], "vacancies'_and_guest_anions'_sites": [{"what": "anion vacancy", "bonded_sites": ["Sn", "Zr", "Zr", "Zr"], "nearest_dopant_A": 2.1, "nearest_vacancy_A": 5.7}, {"what": "anion vacancy", "bonded_sites": ["Sn", "Zr", "Zr", "Zr"], "nearest_dopant_A": 2.1, "nearest_vacancy_A": 5.7}], "effective_polar_frequency_per_cm": 225, "ions'_part_of_the_permittivity_33": {"linear": 49.9, "between fields of ±1 MV/cm": 50.1}}}, "monoclinic (P2₁/c)": {"mean_static_permittivity": {"r²SCAN+rVV10": 21.2, "r²SCAN": 21.5, "PBEsol": 22.1, "LDA": 20.9, "HSE06": 20.7}, "static_permittivity's_principal_values": {"r²SCAN+rVV10": [17.6, 22.1, 23.8], "r²SCAN": [17.9, 22.6, 24.1], "PBEsol": [18.3, 23.1, 24.9], "LDA": [17.4, 21.7, 23.7], "HSE06": [17.5, 21.6, 23.1]}, "mean_optical_permittivity": {"r²SCAN+rVV10": 5.12, "r²SCAN": 5.08, "PBEsol": 5.57, "LDA": 5.57, "HSE06": 4.71}, "Hill_bulk_and_shear_moduli_GPa": {"r²SCAN+rVV10": [147, 85]}, "gap_eV": {"r²SCAN+rVV10": 2.75, "r²SCAN": 2.7, "PBEsol": 2.34, "LDA": 2.34, "HSE06": 3.4}, "lattice_constants_A": {"r²SCAN+rVV10": [5.281, 5.093, 5.243], "r²SCAN": [5.326, 5.124, 5.239], "PBEsol": [5.291, 5.099, 5.226], "LDA": [5.231, 5.053, 5.196], "HSE06": [5.326, 5.126, 5.21]}, "what_explains_them_in_r²SCAN+rVV10": {"angles_deg": [90.0, 90.0, 98.4], "volume_per_cation_site_A3": 34.88, "density_g_per_cm3": 5.901, "by_element": {"Sn": {"coordination": 5.0, "bond_A": 2.262, "bader_charge_e": 1.48, "mean_born_charge_e": 3.43, "shift_against_O_pm_per_MV_per_cm": 1.17}, "Zr": {"coordination": 6.6, "bond_A": 2.137, "bader_charge_e": 2.67, "mean_born_charge_e": 5.34, "shift_against_O_pm_per_MV_per_cm": 0.59}, "O": {"coordination": 3.4, "bond_A": 2.141, "bader_charge_e": -1.34, "mean_born_charge_e": -2.69}}, "vacancies'_and_guest_anions'_sites": [{"what": "anion vacancy", "bonded_sites": ["Sn", "Zr", "Zr"], "nearest_dopant_A": 2.1, "nearest_vacancy_A": 7.5}, {"what": "anion vacancy", "bonded_sites": ["Sn", "Zr", "Zr"], "nearest_dopant_A": 2.1, "nearest_vacancy_A": 7.5}], "effective_polar_frequency_per_cm": 336, "ions'_part_of_the_permittivity_33": {"linear": 16.9, "between fields of ±1 MV/cm": 16.9}}}}, "changes": {"from": "ZrO2 with Sn on 6.25% of the cation sites, stress-free", "the polar phase's mean static permittivity": {"r²SCAN+rVV10": 1.0, "r²SCAN": 0.8, "PBEsol": 1.2, "LDA": 1.4, "HSE06": 1.0, "methods_agree_on_the_sign": "yes"}, "the polar phase's e33, in C/m²": {"r²SCAN+rVV10": 0.66, "r²SCAN": 0.87, "PBEsol": 0.58, "LDA": 0.41, "HSE06": 0.82, "methods_agree_on_the_sign": "yes"}, "the polar phase's d33 with its plane clamped, in pm/V": {"r²SCAN+rVV10": 1.66, "r²SCAN": 2.31, "PBEsol": 1.43, "LDA": 0.79, "HSE06": 2.05, "methods_agree_on_the_sign": "yes"}, "the tetragonal phase's mean static permittivity": {"r²SCAN+rVV10": -9.8, "r²SCAN": -16.2, "PBEsol": -15.6, "LDA": -7.7, "HSE06": -17.2, "methods_agree_on_the_sign": "yes"}, "the monoclinic phase's mean static permittivity": {"r²SCAN+rVV10": 1.7, "r²SCAN": 1.5, "PBEsol": 1.7, "LDA": 1.7, "HSE06": 1.4, "methods_agree_on_the_sign": "yes"}}, "r²SCAN+rVV10_structure_of_the_polar_phase": {"cell_A": [[10.584, 0.0, 0.0], [0.0, 10.091, 0.0], [0.0, 0.0, 10.2]], "fractional_positions": {"Sn": "0.0006 0.0245 0.0045; 0.7573 0.5163 0.7448", "Zr": "0.9831 0.9894 0.5001; 0.0146 0.7591 0.7543; 0.0178 0.7558 0.2462; 0.9833 0.4838 0.9980; 0.9841 0.4936 0.5022; 0.0091 0.2604 0.7484; 0.0117 0.2616 0.2629; 0.7659 0.9843 0.7495; 0.7668 0.9945 0.2474; 0.7454 0.7617 0.0107; 0.7337 0.7618 0.4936; 0.7677 0.4890 0.2519; 0.7313 0.2567 0.9975; 0.7330 0.2589 0.5057; 0.4879 0.9859 0.9963; 0.4833 0.9907 0.4980; 0.5039 0.7569 0.7403; 0.5162 0.7539 0.2479; 0.4882 0.4881 0.0024; 0.4841 0.4871 0.5013; 0.5132 0.2542 0.7495; 0.5174 0.2559 0.2519; 0.2599 0.9887 0.7532; 0.2666 0.9875 0.2513; 0.2364 0.7536 0.0009; 0.2312 0.7563 0.4997; 0.2633 0.4910 0.7484; 0.2653 0.4869 0.2481; 0.2443 0.2561 0.9925; 0.2336 0.2554 0.5006", "O": "0.8559 0.8381 0.8638; 0.8837 0.8516 0.6199; 0.8650 0.8557 0.3697; 0.8927 0.8581 0.1189; 0.9449 0.5849 0.8190; 0.8165 0.5922 0.5529; 0.9366 0.5854 0.3164; 0.8191 0.5867 0.0698; 0.8673 0.3450 0.8788; 0.8791 0.3625 0.6285; 0.8671 0.3526 0.3792; 0.8867 0.3500 0.1287; 0.9322 0.0835 0.8106; 0.8146 0.0882 0.5700; 0.9338 0.0890 0.3189; 0.8108 0.0898 0.0692; 0.6138 0.8656 0.8735; 0.6310 0.8917 0.6238; 0.6133 0.8925 0.3723; 0.6390 0.8913 0.1243; 0.5671 0.6579 0.5674; 0.6853 0.6599 0.3132; 0.5729 0.6555 0.0657; 0.6022 0.3730 0.8839; 0.6288 0.3906 0.6276; 0.6176 0.3934 0.3771; 0.6366 0.3906 0.1279; 0.6755 0.1433 0.8250; 0.5653 0.1569 0.5696; 0.6837 0.1585 0.3235; 0.5625 0.1514 0.0769; 0.3629 0.8533 0.8726; 0.3802 0.8561 0.6233; 0.3654 0.8513 0.3738; 0.3927 0.8546 0.1217; 0.4429 0.5867 0.8193; 0.3199 0.5915 0.5732; 0.4341 0.5850 0.3171; 0.3182 0.5842 0.0705; 0.3622 0.3569 0.8724; 0.3807 0.3528 0.6244; 0.3647 0.3536 0.3744; 0.3871 0.3509 0.1236; 0.4281 0.0878 0.8234; 0.3139 0.0881 0.5711; 0.4319 0.0894 0.3222; 0.3088 0.0840 0.0677; 0.1124 0.8911 0.8825; 0.1317 0.8941 0.6271; 0.1143 0.8904 0.3774; 0.1493 0.8737 0.1354; 0.1880 0.6603 0.8184; 0.0680 0.6583 0.5726; 0.1845 0.6526 0.3246; 0.0724 0.6449 0.0735; 0.1168 0.3900 0.8751; 0.1331 0.3924 0.6255; 0.1163 0.3937 0.3762; 0.1344 0.3656 0.1240; 0.1790 0.1572 0.8202; 0.0621 0.1621 0.5648; 0.1802 0.1556 0.3171"}}, "run_times": ["one phase's search with PET-MAD, and its r²SCAN+rVV10 relaxations in our DFT code, 6 runs (96 atoms): 146 to 471 s each on 8 vCPUs (AMD EPYC).", "r²SCAN+rVV10 single points in our DFT code with a vacancy on each distinct site, and relaxations with steps from PET-MAD, 6 runs (94 to 95 atoms): 1,970 to 2,598 s each on 8 vCPUs (AMD EPYC, Intel Xeon).", "r²SCAN+rVV10 relaxations and responses to fields and strains, for 3 phases, in our DFT code (94 atoms): 3,767 s on 16 vCPUs (AMD EPYC).", "the phases relaxed again in r²SCAN, in our DFT code, with steps from PET-MAD (94 atoms): 213 s on 8 vCPUs (AMD EPYC).", "r²SCAN relaxations and responses to fields and strains, for 3 phases, in our DFT code (94 atoms): 1,872 s on 16 vCPUs (AMD EPYC).", "the phases relaxed again in PBEsol, in our DFT code, with steps from PET-MAD (94 atoms): 206 s on 8 vCPUs (AMD EPYC).", "PBEsol relaxations and responses to fields and strains, for 3 phases, in our DFT code (94 atoms): 1,298 s on 16 vCPUs (AMD EPYC).", "the phases relaxed again in LDA, in our DFT code, with steps from PET-MAD (94 atoms): 154 s on 8 vCPUs (AMD EPYC).", "LDA relaxations and responses to fields and strains, for 3 phases, in our DFT code (94 atoms): 1,439 s on 16 vCPUs (AMD EPYC).", "HSE06 relaxations and responses to fields and strains, for 3 phases, in our DFT code (94 atoms): 381 s on one H200."]}